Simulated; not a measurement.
{"formula": "Ca3Y3ScS8", "space_group": "R-3m", "property": "band gap", "method": {"name": "HSE06, without phonons or spin–orbit coupling", "program": "dft", "known_error": "In our tests HSE06 closed several narrow gaps, of up to 0.3 eV, and an optical one of 0.75 eV. A zero can also be false where the real crystal has a lower symmetry."}, "notes": ["The calculation keeps the crystal's symmetry, so it could miss a gap that needs orbitals or charges to order, or atoms to pair."], "structure": {"cell": {"a": 7.805, "c": 19.551}, "sites": [["Ca", "9d", 0.5, 0, 0.5], ["Y", "9e", 0.5, 0, 0], ["Sc", "3a", 0, 0, 0], ["S", "6c", 0, 0, 0.2516], ["S", "18h", 0.1601, 0.8399, 0.0774]], "relaxed_in": "r²SCAN", "starting_structure": "a calculated one from the Alexandria database"}, "values": {"band_gap_eV": 0.0}, "ground_state": {"method": "r²SCAN", "program": "dft", "energy_above_hull_meV_per_atom": 16, "band_gap_eV": 0.0, "magnetic_order": "none"}, "notes_on_the_results": {"notes": ["The remaining notes are on the crystal's structure and ground state.", "The ground state's Fermi level lies about 0.9 eV above a gap of about 2.0 eV, with 2 electrons between them for every 15 atoms."]}, "run_times": {"this_property": ["HSE06 single point with band energies (15 atoms, 50 k-points, bands at 3 k-points): 36 s on 16 vCPUs (AMD EPYC)."]}}